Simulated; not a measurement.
{"formula": "NaBa2IO6", "space_group": "Fm-3m", "property": "Seebeck coefficient against doping and temperature", "of": {"carriers": "electrons"}, "method": {"name": "Boltzmann equation at a constant relaxation time, on HSE06's bands with spin–orbit coupling, as our own script fitted them to its levels and r²SCAN's", "program": "The DFT code and BoltzTraP2 26.3.1", "known_error": "In our only tests with gaps over 1 eV in r²SCAN, on three oxides and TiCoSb, whose gaps reach 2.2 eV, it fell short of all 14 measured coefficients, typically by a third."}, "notes": ["BoltzTraP2 interpolated the bands from 45 k-points that symmetry leaves distinct, and misses further points near the edges by about 1 meV.", "Each mass is that of one parabolic band with as many electrons and the same conductivity or Seebeck coefficient.", "While one sign of carrier conducts, the coefficient depends on how the relaxation time changes with energy, and not on its length. The second set of values has scattering in proportion to the density of states, which in doped crystals missed measurements by more, nearly always falling short, and sometimes had the wrong sign.", "The highest power factor is sought among the dopings of 10¹⁷ to 10²¹ per cm³ that give the coefficient the carriers' own sign, and leave the Fermi level within 0.5 eV of the gap.", "Doping only moves the Fermi level in the static crystal's bands, which is crude at 10²¹ per cm³. Phonon drag and polarons are left out, and whether the crystal can be so doped or so heated isn't calculated.", "The remaining notes are on the crystal's structure and ground state.", "The gap in r²SCAN is typically 20 to 30% too narrow, by our tests."], "caution": "Some of these results are doubtful; see the notes after them.", "structure": {"cell": {"a": 8.344}, "sites": [["Na", "4a", 0, 0, 0], ["Ba", "8c", 0.25, 0.25, 0.25], ["I", "4b", 0.5, 0.5, 0.5], ["O", "24e", 0.2744, 0, 0]], "relaxed_in": "r²SCAN", "starting_structure": "a calculated one from the Materials Project"}, "values": {"net_doping_per_cm3": [1e+18, 1e+19, 1e+20, 1e+21], "seebeck_coefficient_microvolt_per_K": {"300 K": [-402, -211, -68, null], "600 K": [-492, -297, -124, null], "900 K": [-547, -350, -166, null]}, "seebeck_coefficient_with_scattering_by_density_of_states_microvolt_per_K": {"300 K": [-352, -167, -42, null], "600 K": [-442, -248, -84, null], "900 K": [-493, -297, -118, null]}, "conductivity_over_relaxation_time_1e18_per_ohm_m_s": {"300 K": [0.056, 0.56, 5.2, null], "600 K": [0.054, 0.53, 5.1, null], "900 K": [0.051, 0.51, 4.9, null]}, "fermi_level_above_the_conduction_band_bottom_eV": {"300 K": [-0.06, 0.01, 0.15, null], "600 K": [-0.17, -0.04, 0.13, null], "900 K": [-0.3, -0.12, 0.11, null]}, "conductivity_mass_in_electron_masses": {"300 K": [0.5, 0.51, 0.54, null], "600 K": [0.53, 0.53, 0.55, null], "900 K": [0.55, 0.55, 0.58, null]}, "seebeck_mass_in_electron_masses": {"300 K": [0.49, 0.49, 0.5, null], "600 K": [0.5, 0.5, 0.51, null], "900 K": [0.5, 0.5, 0.51, null]}, "highest_power_factor_over_relaxation_time_1e10_W_per_m_K2_s": {"300 K": 2.9, "600 K": 7.8, "900 K": 14}, "doping_at_that_power_factor_per_cm3": {"300 K": 3e+19, "600 K": 8e+19, "900 K": 2e+20}, "seebeck_coefficient_at_that_power_factor_microvolt_per_K": {"300 K": -131, "600 K": -136, "900 K": -138}, "gap_of_these_bands_eV": 4.39}, "ground_state": {"method": "r²SCAN", "program": "dft", "energy_above_hull_meV_per_atom": 0, "magnetic_order": "none"}, "notes_on_the_results": {"notes": ["The bands are r²SCAN's, corrected by a fit to HSE06's own levels at 48 k-points. Near the edges the fit misses a point that is left out of it by about 1 meV, on average.", "The bands have a gap of 4.39 eV, against a gap of 3.26 eV in r²SCAN with spin–orbit coupling.", "Within 0.3 eV of their bottom, the conduction bands have minima at Γ (one valley).", "A null Seebeck coefficient at one doping is where the Fermi level would lie over 0.5 eV beyond the gap, which wasn't calculated."]}, "run_times": {"this_property": ["r²SCAN+SOC single point with band energies, 3 runs (10 atoms, 4×4×4 k-mesh): from 10 s (bands at 7 k-points) to 17 s (bands at 20 k-points) on 4 vCPUs (AMD EPYC), summing to 37 s.", "r²SCAN+SOC single point with band energies (10 atoms, 4×4×4 k-mesh, bands at 46 k-points): 12 s on 16 vCPUs (AMD EPYC).", "Gaussian-process model of a hybrid's correction to the bands, 3 runs: 1 s each on 4 vCPUs (Intel Xeon), summing to 3 s.", "HSE06+SOC single point with band energies, 2 runs (10 atoms, 3×3×3 k-mesh, light settings): 33 s (bands at 16 k-points) and 54 s (bands at 28 k-points) on 16 vCPUs (AMD EPYC).", "BoltzTraP2, band interpolation and Boltzmann transport (10 atoms, 7 bands, 45 irreducible k-points): 5 s on 4 vCPUs (Intel Xeon).", "BoltzTraP2, band interpolation and search for valleys (10 atoms, 7 bands, 45 irreducible k-points): 2 s on 4 vCPUs (Intel Xeon).", "Together these used 30 vCPU-minutes."]}}